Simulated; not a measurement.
{"formula": "CaTa4O11", "space_group": "P6_322", "property": "relaxed structure and ground state", "method": {"name": "r²SCAN", "program": "dft", "spin_orbit_shift_from": {"band gap": "r²SCAN+SOC", "formation energy": "r²SCAN+SOC"}, "in_general": "The crystal is relaxed with density functional theory in a plane-wave PAW code, using r²SCAN, a meta-GGA functional, with spin. DFT starts from a learned potential's guess (PET-MAD or PET-OMat) where that lies near the starting structure, and from the starting structure too where the guess goes far. A few collinear magnetic orders are tried wherever a moment survives, and the relaxation keeps the starting symmetry unless such an order lowers it. All this is at 0 K, for perfectly ordered crystals, without zero-point energy, spin–orbit coupling, a Hubbard U or long-range dispersion forces."}, "values": {"volume_Å3_per_atom": 12.87, "density_g_per_cm3": 7.58, "formation_energy_eV_per_atom": -3.216, "cohesive_energy_eV_per_atom": 7.29, "band_gap_eV": 4.09, "least_direct_gap_eV": 4.15, "formation_energy_with_spin_orbit_eV_per_atom": -3.212, "band_gap_with_spin_orbit_eV": 3.88, "magnetic_order": "none"}, "structure": {"cell": {"a": 6.222, "c": 12.287}, "sites": [["Ca", "2c", "1/3", "2/3", 0.25], ["Ta", "2d", "1/3", "2/3", 0.75], ["Ta", "6g", 0.6414, 0, 0], ["O", "4f", "1/3", "2/3", 0.034], ["O", "6g", 0.2457, 0, 0], ["O", "12i", 0.0545, 0.4343, 0.6557]], "relaxed_in": "r²SCAN", "starting_structure": "a measured one from the Crystallography Open Database", "before_relaxation": {"space_group": "P6_322", "cell": {"a": 6.217, "c": 12.271}, "sites": [["Ca", "2c", "1/3", "2/3", 0.25], ["Ta", "2d", "1/3", "2/3", 0.75], ["Ta", "6g", 0.6411, 0, 0], ["O", "4f", "1/3", "2/3", 0.038], ["O", "6g", 0.25, 0, 0], ["O", "12i", 0.059, 0.43, 0.656]]}}, "measured": ["Measured at an unlisted temperature: a = 6.217 Å and c = 12.271 Å (Isobe et al., Acta Crystallographica B 31, 908, 1975; COD 2106525). The relaxed volume is 0.3% larger. In the measured cell, the relaxed fractional coordinates put every atom within 0.05 Å of its measured place."], "notes_on_the_results": {"notes": ["Relaxed CaTa₄O₁₁: space group P6_322, 32 atoms in the primitive cell, 12.87 Å³ per atom, 7.58 g/cm³", "Neighbours: Ca has 8 O (6 at 2.46 and 2 at 2.65 Å). Ta1 has 6 O at 1.98 Å [TaO₆ octahedron, angles 82 to 102°]. Ta2 has 7 O (6 at 1.96 to 2.04 and 1 at 2.46 Å) [TaO₇ pentagonal bipyramid]. O1 has 3 Ta at 2.04 Å and 1 Ca at 2.65 Å. O2 has 3 Ta (2 at 1.98 and 1 at 2.46 Å, the nearest two 156° apart). O3 has 2 Ta at 1.96 and 1.98 Å (137° apart) and 1 Ca at 2.46 Å. The shortest Ta–Ta distance is 3.46 Å and Ca–Ta 3.59 Å.", "Formation energy: −3.216 eV per atom, from fcc Ca (space group Fm-3m), bcc Ta (space group Im-3m) and O₂ molecules.", "Magnetism: no moments survive from a start with parallel spins.", "Band gap (r²SCAN): 4.09 eV, indirect, from A to a point near k = (0.32, 0.32, 0.2). The least direct gap is 4.15 eV, at a point near k = (0, 0, 0.25). Here k is in the reciprocal axes of the conventional cell.", "Band gap in r²SCAN, with spin–orbit coupling: 3.88 eV, against 4.09 eV without it. With it the least direct gap is 4.04 eV.", "In r²SCAN the coupling raises the formation energy by 0.004 eV per atom, to −3.212."]}, "run_times": {"this_calculation": ["The learned potential PET-MAD, first guess at the structure, which DFT may not use (32 atoms): 18 s on 4 vCPUs (AMD EPYC).", "r²SCAN single point, 3 runs (32 atoms): from 19 s (32 k-points) to 36 s (108 k-points) on 4 vCPUs (AMD EPYC), summing to 75 s.", "r²SCAN relaxation (32 atoms, 32 k-points, 5 steps): 9 s on 16 vCPUs (AMD EPYC).", "r²SCAN single point with band energies, 2 runs (32 atoms, 32 k-points): 15 s (bands at 21 k-points) and 16 s (bands at 41 k-points) on 16 vCPUs (AMD EPYC).", "r²SCAN single point with band energies (32 atoms, 32 k-points, bands at 12 k-points): 31 s on 4 vCPUs (AMD EPYC).", "r²SCAN+SOC single point with band energies, 2 runs (32 atoms, 32 k-points): 31 s (bands at 9 k-points) and 78 s (with a search for the band edges over many further k-points) on 16 vCPUs.", "Together these used 48 vCPU-minutes."]}}